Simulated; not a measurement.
{"formula": "Sr2In2O5", "space_group": "Ima2", "property": "point defect", "of": {"defect": "interstitial Sr"}, "method": {"name": "HSE06 supercell at one k-point, with the atoms held where r²SCAN left them after a search in PBEsol, and corrected for its size", "program": "VASP 6.6.1, with our DFT code for the band gap and the permittivities, and pydefect 0.10.1 for the correction", "known_error": "This sort of defect wasn't checked systematically, but donors' levels deeper than 0.1 eV were 0.3 eV from measured ones on average, and anion vacancies' 0.5 eV."}, "notes": ["Charges from +2 to 0 were calculated, in a supercell of 90 atoms whose images lie 12.2 Å apart. There, at one mean-value k-point, away from Γ, VASP relaxed seven defect structures with PBEsol, and then, with r²SCAN, the best at each charge that the defect held. A relaxation stops, often at its first step in the second functional, once it is predicted to gain under 4 meV more in the first or 8 meV in the second, and that gain is counted. One that runs out of steps may have up to 50 meV left. The size correction (after Kumagai and Oba) uses a static permittivity of 11.4 to 15.8 by axis.", "Only its likeliest places were calculated, so a lower one may have been missed. Only the nearest neighbours are listed, so longer bonds may be left out.", "The remaining notes are on the crystal's structure and ground state.", "The gap of an oxide of Zn, Cd, In or tetravalent Sn in r²SCAN is often half the real one."], "caution": "Some of these results are doubtful; see the notes after them.", "values": {"host_band_gap_eV": 2.3, "stable_charges": null, "transition_levels": [{"charges": "+2/+1", "above_valence_band_eV": null, "below_conduction_band_eV": null}, {"charges": "+1/0", "above_valence_band_eV": null, "below_conduction_band_eV": null}]}, "structure": {"cell": {"a": 15.862, "b": 6.066, "c": 5.837}, "sites": [["Sr", "8c", 0.107, 0.025, 0], ["In", "4a", 0, 0, 0.4866], ["In", "4b", 0.25, 0.5634, 0.028], ["O", "4b", 0.25, 0.6178, 0.3858], ["O", "8c", 0.0161, 0.7442, 0.2403], ["O", "8c", 0.1385, 0.0782, 0.4436]], "relaxed_in": "r²SCAN", "starting_structure": "a measured one from the Crystallography Open Database"}, "ground_state": {"method": "r²SCAN", "program": "our DFT code", "energy_above_hull_meV_per_atom": 46, "magnetic_order": "none"}, "notes_on_the_results": {"notes": ["VASP then ran HSE06 on two of the defect's structures and on the perfect cell, with the atoms held. Those are the states that were stable in r²SCAN or might become so, and the hybrid hasn't tested any other charge. The valence-band top is the perfect cell's highest level, moved by r²SCAN's step from its k-point to the true top, and the gap of 2.3 eV is HSE06's by our DFT code.", "As the Fermi level rises through the gap, the defect's charge seems to go from +2 to +1, then 0. (+2/+1) isn't settled: at a charge of +1, the study in r²SCAN, with self-interaction taken out, traps its electron, and the hybrid binds it less than that study does, and by under 0.6 eV if at all, on a structure from that study. (+1/0) isn't settled: at a charge of +1, the study in r²SCAN, with self-interaction taken out, traps its electron, and the hybrid binds it less than that study does, and by under 0.6 eV if at all, on a structure from that study. It isn't known whether the defect can turn negative.", "Counting from the valence-band top, the study from r²SCAN's energies, in the same gap, has (+2/+1) at 1.92 eV; (+1/0) not settled. That study's energy at a charge of +1 isn't plain r²SCAN's, whose self-interaction tends to spread a carrier. The trapped electron's energy is taken from its orbital, as calculated in the same structure without that carrier. Not all of that study's levels are settled.", "At a charge of +2, it has 6 O at 2.40 to 2.78 Å, and one In atom has moved 1.3 Å away from it.", "With self-interaction taken out, the study in r²SCAN traps an electron 0.39 eV from the conduction-band bottom, at a charge of +1. Methods can differ by half an eV or more on such a carrier, even on one structure.", "These further numbers aren't settled. A state at a charge of +1 isn't counted, since a carrier is bound less than in r²SCAN with its self-interaction taken out. If it is counted, then by HSE06's own states, at +2 and +1, (+2/+1) lies 0.05 eV inside the conduction band."]}, "run_times": {"this_property": ["Our DFT code, r²SCAN single point (18 atoms, 32 k-points): 14 s on 4 vCPUs (Intel Xeon 6975P-C).", "Our DFT code, HSE06 single point (18 atoms, 64 k-points): 2.0 min on 16 vCPUs (AMD EPYC).", "Our DFT code, r²SCAN single point with band energies (18 atoms, 64 k-points, bands at 4 k-points): 25 s on 4 vCPUs (Intel Xeon).", "Our DFT code, r²SCAN DFPT Γ-point phonons, permittivity and Born charges with their ground state (18 atoms, 120 k-points, further k-points of its own for the field's response): 1.8 min on 16 vCPUs (AMD EPYC).", "pydefect, finite-size charge corrections, 15 runs: 2 to 7 s each on 4 vCPUs, summing to 40 s.", "Its runs, timed or not, include those on the perfect crystal, and the semilocal search for the defect's structures."]}}